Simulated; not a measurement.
{"formula": "Mg3HfZr", "space_group": "P6_3mc", "property": "relaxed structure and formation energy", "method": {"name": "r²SCAN", "program": "dft", "known_error": "On alloys and other crystals with few anions or none in our tests, it missed measured formation enthalpies by 0.05 eV per atom and volumes by 1.5% on average. Its competing phases and elements may have used any of our builds. Put on one zero, their energies agreed within 0.13 meV per atom in nine of ten, but about one magnetic run in fifty ended in another state."}, "notes": ["A learned potential took the relaxation's first steps, and DFT finished it. No distortion of lower symmetry was looked for, except any that an order of spins or orbitals brings, so the crystal may be unstable against one.", "The values with spin–orbit coupling rest on a further run, with no atom moved. All the others leave it out.", "The hull is built from a list of measured and predicted phases of these elements, in the same method. Most of those were relaxed by a learned potential and then loosely by DFT, which in a few left the potential's cell as it was.", "In our tests the cohesive energies of 22 transition metals missed by 0.4 eV per atom on average, and a compound carries its elements' errors in proportion.", "The states at the Fermi level are averaged over about 0.1 eV.", "A label such as Mg1 counts that element's sites, in the structure's order.", "The formation energy is relative to hcp Mg, hcp Hf and ω-Zr (lower in r²SCAN than its usual form).", "Our list of phases has no other structure of this formula, so none was compared."], "values": {"formation_energy_eV_per_atom": 0.094, "energy_above_hull_meV_per_atom": 107, "cohesive_energy_eV_per_atom": 3.34, "band_gap_eV": 0.0, "states_at_fermi_level_per_eV_per_atom": 0.66, "unenhanced_sommerfeld_coefficient_mJ_per_K2_per_mol_of_atoms": 1.55, "density_g_per_cm3": 5.14, "volume_Å3_per_atom": 22.13, "magnetic_order": "none", "formation_energy_with_spin_orbit_eV_per_atom": 0.095, "band_gap_with_spin_orbit_eV": 0.0, "states_at_fermi_level_with_spin_orbit_per_eV_per_atom": 0.66, "dimensions_of_bonding": 3, "is_polar": true, "nearest_neighbours_Å": {"Hf–Hf": 3.07, "Mg–Mg": 3.07, "Zr–Zr": 3.07}, "neighbours": {"Mg1": "9 Mg (6 at 3.07 and 3 at 3.21 Å) and 3 Hf at 3.21 Å [cuboctahedron]", "Mg2": "9 Mg (6 at 3.07 and 3 at 3.21 Å) and 3 Zr at 3.25 Å [anticuboctahedron]", "Mg3": "6 Mg at 3.07 Å, 3 Hf at 3.24 Å and 3 Zr at 3.28 Å [cuboctahedron]", "Hf": "6 Hf at 3.07 Å and 6 Mg (3 at 3.21 and 3 at 3.24 Å) [cuboctahedron]", "Zr": "6 Zr at 3.07 Å and 6 Mg (3 at 3.25 and 3 at 3.28 Å) [cuboctahedron]"}, "lowest_mixture_of_other_formulas": [{"formula": "Mg2HfZr2", "space_group": "I4/mmm", "share_of_atoms": 0.5, "formation_energy_eV_per_atom": -0.023, "structure_is_from": "Alexandria"}, {"formula": "Mg", "share_of_atoms": 0.3}, {"formula": "MgHf", "space_group": "P4/nmm", "share_of_atoms": 0.2, "formation_energy_eV_per_atom": -0.007, "structure_is_from": "Alexandria"}], "energy_above_that_mixture_meV_per_atom": 107}, "structure": {"cell": {"a": 3.072, "c": 27.074}, "sites": [["Mg", "2a", 0, 0, 0], ["Mg", "2b", "1/3", "2/3", 0.0987], ["Mg", "2b", "1/3", "2/3", 0.8012], ["Hf", "2b", "1/3", "2/3", 0.4011], ["Zr", "2a", 0, 0, 0.1991]], "relaxed_in": "r²SCAN", "before_relaxation": {"source": "a calculated one from the Alexandria database", "space_group": "P6_3mc", "cell": {"a": 3.084, "c": 27.022}, "sites": [["Mg", "2a", 0, 0, 0], ["Mg", "2b", "1/3", "2/3", 0.0988], ["Mg", "2b", "1/3", "2/3", 0.8004], ["Hf", "2b", "1/3", "2/3", 0.4008], ["Zr", "2a", 0, 0, 0.1987]]}}, "notes_on_the_results": {"notes": ["No lower state came from starting with parallel or opposed spins."]}, "run_times": {"relaxation_and_ground_state": ["The learned potential PET-MAD, first guess at the structure, which DFT may not use (10 atoms): 8 s on 4 vCPUs (AMD EPYC).", "r²SCAN single point, 7 runs (10 atoms): from 18 s (288 k-points, light settings) to 54 s (288 k-points, spin-polarised, light settings) on 4 vCPUs (Intel Xeon), summing to 5.0 min.", "r²SCAN single point, 2 runs (20 atoms, 144 k-points, spin-polarised, light settings): 35 to 67 s each on 16 vCPUs.", "r²SCAN relaxation (10 atoms, 288 k-points, 5 steps): 16 s on 16 vCPUs (Intel Xeon).", "r²SCAN single point with band energies (10 atoms, 338 k-points, bands at 116 k-points): 23 s on 16 vCPUs (Intel Xeon).", "r²SCAN single point with density of states (10 atoms, 200 k-points, 1,600-point k-mesh for the density of states): 9 s on 16 vCPUs (AMD EPYC).", "r²SCAN+SOC single point with density of states (10 atoms, 200 k-points, 1,600-point k-mesh for the density of states): 1.9 min on 16 vCPUs (Intel Xeon).", "Together these used 91 vCPU-minutes."]}}